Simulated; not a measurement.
{"material": "amorphous SiO₂/largely crystalline HfO₂ with an oxide layer of 50% B and 50% Ca, at 10.9×10¹⁴ cations/cm²", "family": "thinner and thicker dipole layers between amorphous silica and largely crystalline hafnia", "design": {"dopant": "B", "codopant": "Ca", "share": 50, "cations": 12}, "added_cations_1e14_per_cm2": {"B": 5.44, "Ca": 5.44}, "method": "Learned potentials made this structure. NEP89 quenched the two films, and PET-MAD relaxed them, and then, with every mass set to 25 u, melted the middle of the stack at 5000 K, held it at 3200 K for 4.5 ps, cooled it to 1400 K in 9 ps and then to 100 K, and relaxed it. r²SCAN at 500 eV (PAW, Γ point, dipole correction) then relaxed it for up to 12 steps, towards 0.12 eV/Å. Atoms tagged 0 stayed where the potentials put them, and those tagged 2 moved as one body. The undoped stacks' and crystalline oxides' values were calculated beforehand in the DFT code, with the same PAW files. A threshold shift is the vacuum step of a blank, which is the same stack with a layer of HfO₂, less this stack's. The blank's layer has as many cations as this one. What HSE06 adds to the blank is taken from a blank with eight. No cell was tested for whether bonds still join the silica to the hafnia.", "check_against_measurements": "At this dose the method failed its check. With La, Al and Y, mean shifts from the blank were 0.37 V off, where predicting no shift gives 0.29, though the three came out in the measured order. From the stack with no layer, which wasn't the check's zero, they were 0.20 V off. The measured values were interpolated or scaled from other doses, and the other elements and quantities are unchecked at this one. No measured shift was compared for B. No measured shift was compared for Ca.", "limits": "There is no silicon channel, gate metal or fixed charge, and the layer was put at the interface by hand. The potentials have no explicit long-range electrostatics. PET-MAD's energies favour large dipoles more than r²SCAN's do, so it probably exaggerates differences between layers. The slab's free faces can set its gap. The melt's height is fixed by an assumed volume for each oxide, which the added thickness mostly repeats.", "note": "This is one small glass. Its step scatters from glass to glass by 0.6 to 1.2 V, depending on the layer, so only the mean of many is a prediction. A state's shares are as the DFT code divides it among the atoms, and another division would give other shares.", "zero_of_the_shifts": "The blank only adds HfO₂ to HfO₂, which should shift nothing, yet its vacuum step lies 0.41 ± 0.05 V from that of the stack with no layer, for an unknown cause. So the zero of these shifts is unsure by about that much, and those from the blank were mostly more negative than the measured ones.", "threshold_shift_of_all_cells_V": {"mean": -0.853, "standard_error": 0.074, "cells": 128, "mean_from_the_stack_with_no_layer": -0.443}, "r2SCAN": {"vacuum_step_hafnia_less_silica_eV": -0.523, "slab_gap_eV": 4.403, "highest_filled_state_shares": {"O": 0.94, "Si": 0.04, "Hf": 0.0, "B": 0.0, "Ca": 0.02}, "lowest_empty_state_shares": {"O": 0.38, "Si": 0.0, "Hf": 0.61, "B": 0.0, "Ca": 0.0}, "threshold_shift_V": -1.415, "largest_force_left_eV_per_angstrom": 0.055, "dopants": {"B": {"effective_coordination_number": 2.97, "oxygen_bond_angstrom": 1.374, "share_of_its_oxygens_on_Si": 0.33, "share_of_its_oxygens_on_Hf": 0.5}, "Ca": {"effective_coordination_number": 5.15, "oxygen_bond_angstrom": 2.345, "share_of_its_oxygens_on_Si": 0.32, "share_of_its_oxygens_on_Hf": 0.6}}, "Si_O_Si_bridges": 43, "oxygens_on_one_Si": 11, "O_O_bonds": 0}, "structure_from_the_learned_potentials": {"cell_angstrom": [10.5, 10.5, 30.0], "elements": "O O Si O O O O Si O O O Si O O O Si O Si Si O O O O O O O Si O Si Si O O O Si O O Si O Si O Si O O O O Si O O Si O Si O O O O Si O O Si O O Si Si O O Si Si O Si Si O O O Hf O Hf O Hf Hf Hf Hf Hf O O O O O Hf O O O O O O O Hf O Hf O Hf O Hf O O Hf O Hf O Hf O O O Hf O O O O Hf O O O O O Hf O Hf Hf O O O Hf O Hf O O O O Hf O Hf O O O O O B O O O O O O Ca B B Ca O B Ca B O B O O O Ca O O Ca O Ca", "tags": "011101100111100111110100110110010101000001100110000011000111101100001101111222121222221211121211222122211122121111222122121211211211111122222121111111111111111111111111111", "positions_angstrom": [[8.967, 6.445, 8.42], [0.653, 2.309, 17.279], [2.25, 3.659, 12.101], [5.063, 6.766, 10.026], [9.405, 0.626, 8.307], [8.737, 5.035, 12.843], [9.497, 4.622, 10.542], [9.169, 3.607, 6.552], [5.308, 5.463, 5.593], [6.664, 3.913, 12.707], [8.398, 0.482, 13.06], [7.464, 9.642, 13.261], [4.212, 7.794, 14.575], [7.286, 8.563, 8.184], [1.901, 3.538, 7.834], [2.025, 1.005, 13.853], [8.327, 8.682, 14.25], [2.035, 4.299, 9.221], [8.865, 0.085, 9.711], [2.797, 9.569, 9.921], [4.008, 9.13, 7.673], [3.558, 4.824, 9.426], [6.119, 5.39, 8.025], [0.86, 5.498, 9.094], [5.234, 0.14, 11.57], [7.496, 4.349, 17.303], [3.455, 10.267, 8.669], [3.329, 0.078, 13.415], [4.897, 0.43, 13.112], [6.698, 5.622, 6.474], [3.082, 10.198, 5.511], [9.79, 0.684, 10.883], [2.336, 0.606, 7.845], [9.793, 1.063, 12.441], [7.866, 4.524, 6.126], [0.978, 4.672, 12.439], [9.377, 0.523, 6.68], [7.292, 7.122, 6.118], [1.704, 3.716, 6.231], [3.676, 7.601, 5.378], [1.979, 0.696, 6.25], [4.813, 7.818, 12.192], [7.105, 8.788, 11.965], [3.804, 6.419, 7.558], [4.608, 0.813, 9.191], [5.249, 3.218, 12.233], [7.285, 0.546, 9.911], [8.884, 2.026, 6.227], [8.414, 7.812, 9.095], [9.402, 3.874, 8.137], [4.685, 5.792, 8.749], [0.396, 0.261, 6.102], [1.877, 3.329, 10.53], [5.096, 2.042, 13.359], [2.661, 4.949, 5.668], [9.754, 5.168, 9.042], [0.123, 4.007, 5.869], [3.849, 4.09, 12.173], [8.765, 5.294, 16.719], [6.679, 6.232, 12.498], [7.521, 7.143, 10.285], [7.172, 8.71, 6.55], [9.916, 4.248, 12.064], [5.645, 2.565, 10.792], [8.358, 9.813, 6.181], [4.127, 9.036, 6.057], [3.829, 6.07, 5.975], [2.122, 2.226, 5.674], [6.269, 7.405, 11.358], [5.749, 0.998, 10.301], [5.762, 9.239, 5.884], [9.316, 8.995, 9.688], [8.187, 5.691, 15.305], [7.495, 3.11, 19.014], [2.171, 2.464, 13.181], [3.802, 9.43, 23.088], [0.3, 5.549, 24.568], [2.049, 1.594, 24.191], [3.577, 7.81, 18.091], [7.297, 4.186, 23.098], [5.444, 5.338, 20.492], [2.05, 6.846, 24.196], [9.04, 5.596, 22.616], [7.302, 7.994, 24.622], [9.037, 0.346, 22.604], [0.299, 7.992, 24.618], [5.868, 1.33, 19.207], [0.299, 4.183, 23.093], [5.534, 8.89, 18.853], [0.364, 10.004, 18.589], [7.253, 4.151, 20.939], [5.552, 8.316, 22.807], [0.399, 4.6, 21.052], [2.048, 5.595, 22.612], [9.809, 8.859, 16.158], [2.688, 1.378, 17.365], [7.297, 2.741, 24.62], [7.299, 9.432, 23.088], [9.046, 3.07, 22.804], [9.054, 5.606, 20.478], [9.048, 8.316, 22.804], [0.298, 9.431, 23.089], [7.294, 0.299, 24.562], [9.158, 4.153, 19.177], [7.122, 7.745, 18.265], [2.055, 7.92, 19.499], [9.045, 1.596, 24.19], [5.548, 3.07, 22.806], [2.036, 10.055, 19.935], [5.551, 5.598, 22.614], [0.35, 9.641, 21.04], [7.432, 8.492, 16.369], [0.128, 8.028, 18.127], [7.046, 1.794, 17.271], [3.801, 0.296, 24.561], [2.051, 3.067, 22.801], [0.3, 2.739, 24.613], [9.132, 10.258, 20.283], [5.546, 0.347, 22.602], [3.8, 7.991, 24.618], [4.077, 6.625, 19.723], [2.05, 8.316, 22.804], [7.314, 9.649, 20.981], [5.551, 6.845, 24.2], [4.693, 1.375, 17.073], [5.091, 4.776, 17.062], [5.547, 1.592, 24.191], [2.232, 1.452, 19.36], [3.657, 4.546, 21.033], [0.291, 0.299, 24.56], [5.544, 10.232, 20.334], [3.271, 5.773, 17.269], [2.029, 5.937, 20.485], [8.622, 9.022, 18.79], [10.463, 6.873, 19.912], [8.898, 1.523, 19.456], [7.296, 5.549, 24.578], [9.048, 6.847, 24.2], [3.796, 2.739, 24.62], [3.8, 4.183, 23.095], [2.046, 0.344, 22.608], [3.105, 9.888, 18.088], [3.799, 5.549, 24.57], [3.773, 9.637, 20.949], [2.555, 7.62, 12.901], [3.877, 7.71, 13.263], [3.194, 3.496, 17.303], [8.984, 6.596, 17.711], [5.574, 6.739, 17.291], [6.068, 10.184, 13.968], [9.782, 2.684, 12.488], [5.605, 4.052, 18.939], [9.378, 0.561, 17.094], [7.391, 5.09, 12.624], [8.565, 8.647, 15.631], [6.296, 6.888, 14.889], [10.177, 4.43, 16.656], [10.262, 3.044, 16.489], [0.523, 2.939, 19.517], [5.826, 1.429, 17.773], [0.597, 0.44, 13.243], [2.635, 4.661, 17.779], [1.756, 7.808, 16.979], [1.796, 4.777, 18.836], [7.203, 6.562, 19.953], [2.952, 7.663, 10.721], [9.375, 2.375, 15.719], [2.044, 0.81, 15.455], [7.33, 3.214, 15.072], [5.539, 4.562, 15.254], [1.922, 8.482, 14.864]]}, "structure_after_r2SCAN": {"cell_angstrom": [10.5, 10.5, 30.0], "elements": "O O Si O O O O Si O O O Si O O O Si O Si Si O O O O O O O Si O Si Si O O O Si O O Si O Si O Si O O O O Si O O Si O Si O O O O Si O O Si O O Si Si O O Si Si O Si Si O O O Hf O Hf O Hf Hf Hf Hf Hf O O O O O Hf O O O O O O O Hf O Hf O Hf O Hf O O Hf O Hf O Hf O O O Hf O O O O Hf O O O O O Hf O Hf Hf O O O Hf O Hf O O O O Hf O Hf O O O O O B O O O O O O Ca B B Ca O B Ca B O B O O O Ca O O Ca O Ca", "tags": "011101100111100111110100110110010101000001100110000011000111101100001101111222121222221211121211222122211122121111222122121211211211111122222121111111111111111111111111111", "positions_angstrom": [[8.967, 6.445, 8.42], [0.11, 2.231, 17.161], [2.158, 3.663, 12.105], [5.043, 6.8, 10.0], [9.405, 0.626, 8.307], [8.671, 5.109, 12.814], [9.463, 4.609, 10.527], [9.169, 3.607, 6.552], [5.308, 5.463, 5.593], [6.562, 3.958, 12.787], [8.242, 0.416, 12.965], [7.256, 9.617, 13.176], [3.78, 7.851, 14.523], [7.286, 8.563, 8.184], [1.901, 3.538, 7.834], [1.846, 1.001, 13.819], [8.019, 8.587, 14.158], [2.03, 4.298, 9.222], [8.817, 0.104, 9.7], [2.792, 9.563, 9.908], [4.008, 9.13, 7.673], [3.556, 4.829, 9.425], [6.119, 5.39, 8.025], [0.86, 5.498, 9.094], [5.114, 0.215, 11.574], [6.92, 4.294, 17.217], [3.455, 10.267, 8.669], [3.188, 0.13, 13.408], [4.747, 0.469, 13.109], [6.698, 5.622, 6.474], [3.082, 10.198, 5.511], [9.723, 0.746, 10.852], [2.336, 0.606, 7.845], [9.633, 1.072, 12.416], [7.866, 4.524, 6.126], [0.878, 4.655, 12.441], [9.377, 0.523, 6.68], [7.292, 7.122, 6.118], [1.704, 3.716, 6.231], [3.676, 7.601, 5.378], [1.979, 0.696, 6.25], [4.625, 7.724, 12.212], [6.863, 8.828, 11.847], [3.804, 6.419, 7.558], [4.608, 0.813, 9.191], [5.176, 3.26, 12.252], [7.238, 0.568, 9.913], [8.884, 2.026, 6.227], [8.414, 7.812, 9.095], [9.402, 3.874, 8.137], [4.685, 5.792, 8.749], [0.396, 0.261, 6.102], [1.84, 3.339, 10.522], [5.004, 2.075, 13.379], [2.661, 4.949, 5.668], [9.754, 5.168, 9.042], [0.123, 4.007, 5.869], [3.755, 4.096, 12.178], [8.195, 5.217, 16.617], [6.573, 6.245, 12.462], [7.494, 7.138, 10.273], [7.172, 8.71, 6.55], [9.812, 4.25, 12.069], [5.61, 2.607, 10.82], [8.358, 9.813, 6.181], [4.127, 9.036, 6.057], [3.829, 6.07, 5.975], [2.122, 2.226, 5.674], [6.164, 7.382, 11.304], [5.711, 1.035, 10.32], [5.762, 9.239, 5.884], [9.282, 9.014, 9.702], [7.628, 5.556, 15.174], [6.907, 3.097, 18.961], [2.036, 2.458, 13.16], [3.176, 9.422, 23.013], [-0.326, 5.541, 24.493], [1.423, 1.585, 24.116], [3.025, 7.82, 18.031], [6.671, 4.178, 23.023], [4.835, 5.313, 20.412], [1.424, 6.838, 24.121], [8.414, 5.588, 22.541], [6.676, 7.986, 24.548], [8.412, 0.337, 22.53], [-0.326, 7.983, 24.544], [5.281, 1.31, 19.153], [-0.326, 4.175, 23.018], [4.98, 8.855, 18.746], [-0.188, 9.973, 18.507], [6.64, 4.135, 20.87], [4.927, 8.307, 22.732], [-0.21, 4.591, 20.972], [1.423, 5.587, 22.538], [9.303, 8.842, 16.146], [2.148, 1.368, 17.345], [6.671, 2.733, 24.545], [6.673, 9.424, 23.013], [8.42, 3.061, 22.729], [8.458, 5.601, 20.408], [8.423, 8.308, 22.729], [-0.327, 9.423, 23.014], [6.668, 0.291, 24.487], [8.552, 4.148, 19.111], [6.566, 7.703, 18.14], [1.457, 7.914, 19.401], [8.419, 1.587, 24.115], [4.922, 3.061, 22.732], [1.424, 10.06, 19.901], [4.925, 5.59, 22.539], [-0.283, 9.636, 20.966], [6.935, 8.386, 16.212], [-0.394, 8.015, 18.031], [6.508, 1.726, 17.233], [3.175, 0.288, 24.486], [1.425, 3.058, 22.726], [-0.326, 2.731, 24.538], [8.498, 10.236, 20.216], [4.921, 0.338, 22.528], [3.174, 7.982, 24.543], [3.482, 6.618, 19.656], [1.424, 8.308, 22.729], [6.684, 9.637, 20.905], [4.925, 6.837, 24.126], [4.149, 1.418, 17.006], [4.49, 4.752, 16.977], [4.922, 1.584, 24.116], [1.616, 1.453, 19.333], [3.045, 4.536, 20.951], [-0.334, 0.29, 24.486], [4.918, 10.186, 20.23], [2.68, 5.782, 17.177], [1.421, 5.941, 20.416], [8.03, 9.01, 18.693], [9.857, 6.868, 19.836], [8.321, 1.502, 19.389], [6.67, 5.541, 24.503], [8.422, 6.838, 24.125], [3.17, 2.73, 24.545], [3.174, 4.174, 23.02], [1.421, 0.335, 22.533], [2.589, 9.923, 18.098], [3.174, 5.54, 24.495], [3.166, 9.595, 20.884], [2.28, 7.702, 12.726], [3.574, 7.749, 13.181], [2.608, 3.5, 17.287], [8.431, 6.538, 17.576], [5.01, 6.706, 17.183], [5.901, 10.186, 13.944], [9.622, 2.693, 12.505], [5.017, 4.039, 18.856], [8.785, 0.512, 17.073], [7.316, 5.136, 12.686], [8.109, 8.57, 15.552], [5.783, 6.816, 14.769], [9.597, 4.337, 16.574], [9.7, 2.958, 16.381], [-0.069, 2.956, 19.401], [5.271, 1.409, 17.724], [0.439, 0.426, 13.179], [2.05, 4.684, 17.718], [1.264, 7.878, 16.874], [1.182, 4.82, 18.749], [6.616, 6.529, 19.827], [2.844, 7.624, 10.625], [8.811, 2.277, 15.628], [1.729, 0.778, 15.399], [6.729, 3.091, 15.101], [4.943, 4.51, 15.177], [1.533, 8.465, 14.729]]}, "run_times": ["melt and quench of 2 cells with the learned potential PET-MAD, 64 runs (171 atoms): 2,069 to 6,524 s each on 4 vCPUs (AMD EPYC, Intel Xeon).", "r²SCAN relaxation, 128 runs (171 atoms): 123 to 849 s each on 16 vCPUs (AMD EPYC, Intel Xeon).", "HSE06 single point, 4 runs (171 atoms): 473 to 707 s each on 16 vCPUs (AMD EPYC)."]}